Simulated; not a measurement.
{"formula": "La2CoP", "space_group": "Amm2", "property": "optical response and colour of a metal", "method": {"name": "r²SCAN", "program": "dft", "known_error": "In our tests on 21 metals, its reflectance near 633 nm missed the measured one by 4 percentage points in the median, but by 19 to 28 in copper, TiN and AuAl₂, and in an earlier test by 38 in VN."}, "notes": ["The spectrum is that of independent particles, without local fields or spin–orbit coupling. The free electrons' damping isn't calculated, but taken as 0.1 eV. The transitions between bands are smeared by 0.1 eV, and their lifetimes, which would smooth peaks and dips, are left out.", "A reflectance is a flat surface's at normal incidence, and the colour is that of its mirror reflection in daylight. They and ε are means over polarisations. The film is free-standing and has that mean ε, and the sunlight is AM1.5G. The sphere is far smaller than the wavelength, and a value for a range is a mean over photon energy.", "These are the figures of the magnetic order that is given, and can change much with that order. The plasma energy and colour can be far off if the moments are false. r²SCAN misplaces the f levels of La, so the transitions from or to them are unreliable.", "The lowest plasmon is taken as the first energy at which ε₁ rises through zero with an ε₂ under 2, or under 5 if that zero is sharp. The strongest peak of energy loss can lie far higher. Over 8 eV ε₁ often grazes zero, so the plasmon can be many eV wide, and another zero could have counted. Its energy hasn't been tested against measurement.", "The remaining notes are on the crystal's structure and ground state.", "r²SCAN puts the magnetic metals Cr, Fe and Co too low in energy beside many of their compounds, so one that has been made can seem unstable, most of all where that element is among its competing phases.", "r²SCAN can give a metal moments that are too large, or that the real one lacks, and can choose the wrong order."], "structure": {"cell": {"a": 4.1, "b": 4.193, "c": 11.263}, "sites": [["La", "2a", 0, 0, 0], ["La", "2b", 0.5, 0, 0.2749], ["Co", "2a", 0, 0, 0.6996], ["P", "2b", 0.5, 0, 0.5717]], "relaxed_in": "r²SCAN", "starting_structure": "a calculated one from the Alexandria database"}, "values": {"unscreened_plasma_energy_of_free_electrons_eV": 2.35, "least_unscreened_plasma_energy_over_polarisations_eV": 1.44, "polarisation_of_plasmon_and_onset": "along b", "lowest_plasmon_eV": 13.31, "interband_onset_eV": null, "reflectance_percent": {"450 nm": 40, "550 nm": 46, "633 nm": 47, "650 nm": 48}, "permittivity_at_633_nm": {"ε1": 0.87, "ε2": 15}, "interband_ε2": {"0.5 eV": 37, "0.75 eV": 23, "1 eV": 32, "1.25 eV": 30, "1.5 eV": 22, "2 eV": 14, "3 eV": 11, "5 eV": 8.3}, "colour_CIELAB": {"L*": 73, "a*": 0, "b*": 5, "C*": 5}, "sunlight_absorbed_by_an_opaque_piece_percent": 49, "daylight_through_a_10_nm_film_percent": 33, "width_of_hyperbolic_range_eV": 0.0, "absorption_of_a_small_sphere_in_water_um2_per_um3": {"400 to 700 nm": 18, "700 to 1350 nm": 5.7}, "mean_interband_ε2_from_800_to_2500_nm": 28}, "ground_state": {"method": "r²SCAN", "program": "dft", "energy_above_hull_meV_per_atom": 154, "magnetic_order": "ferrimagnetic"}, "notes_on_the_results": {"notes": ["The free electrons' plasma energy is 2.35 eV (2.6 along a, 2.8 along b and 1.4 along c). The plasmon is given for light polarised along b, where the crystal conducts best. That polarisation's ε₁ first rises through zero at 0.57 eV, but with an ε₂ of 31 that is too damped to count as a plasmon. The lowest zero that is sharp, or has little loss, is the plasmon at 13.31 eV.", "Up to 8 eV, the mean ε₂ of the transitions between bands has a local peak of 34 at 1.1 eV. For light polarised along b, the ε₂ of the transitions between bands is already over 1 at 0.3 eV, the lowest energy that is looked at, so no onset is given. A clear window, in which it stays under 1 just above the plasmon, is looked for only where the plasmon lies under 5 eV.", "At 633 nm, by axis, ε is −1.3 + 16i along a, 1.2 + 13i along b and 2.6 + 14i along c. Depending on the polarisation, it reflects 52% along a, 45% along b and 45% along c, a contrast of 7 points.", "The absorption of a small sphere of it in water has no strong, clear peak between 0.5 and 5 eV, but rises to 51 μm² per μm³ by 5 eV. The sphere's plasmon needs ε₁ near −3.5 and a small ε₂.", "From 1.78 eV to 2.48 eV, ε₁ is negative for one polarisation and positive for another, and that is the widest of several such stretches. But to count as hyperbolic it has to be larger in size than ε₂ in both, and no such range is 0.05 eV wide. Within that stretch it comes nearest at 2.28 eV, where ε is −1.2 + 13i along a, 2.3 + 12i along b and 1.2 + 14i along c."]}, "run_times": {"this_property": ["r²SCAN single point with independent-particle optics (4 atoms, 2,304 k-points, 80 bands, k·p interpolation between the k-points, spin-polarised): 75 s on 16 vCPUs (AMD EPYC)."]}}